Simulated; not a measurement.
{"material": "amorphous SiO₂/largely crystalline HfO₂ with an oxide layer of 50% Na and 50% Zr", "family": "dipole layers between amorphous silica and largely crystalline hafnia", "design": {"dopant": "Zr", "codopant": "Na", "share": 50}, "added_cations_1e14_per_cm2": {"Na": 3.63, "Zr": 3.63}, "method": "Learned potentials made this structure. NEP89 quenched the two films, and PET-MAD relaxed them, and then, with every mass set to 25 u, melted the middle of the stack at 5000 K, held it at 3200 K for 4.5 ps, cooled it to 1400 K in 9 ps and then to 100 K, and relaxed it. r²SCAN at 500 eV (PAW, Γ point, dipole correction) then relaxed it for up to 12 steps, towards 0.12 eV/Å. Atoms tagged 0 stayed where the potentials put them, and those tagged 2 moved as one body. The undoped stacks' and crystalline oxides' values were calculated beforehand in the DFT code, with the same PAW files. A threshold shift is the vacuum step of a blank, which is the same stack with a layer of HfO₂, less this stack's.", "check_against_measurements": "This method missed its check: for six elements, differences between mean shifts were 0.32 V off, where 0.25 was allowed and predicting no change gives 0.44. That supports a large change's direction, and not its size. The other quantities are unchecked. No measured shift was compared for Na. No measured shift was compared for Zr.", "limits": "There is no silicon channel, gate metal or fixed charge, and the layer was put at the interface by hand. The potentials have no explicit long-range electrostatics. PET-MAD's energies favour large dipoles more than r²SCAN's do, so it probably exaggerates differences between layers. The slab's free faces can set its gap. The melt's height is fixed by an assumed volume for each oxide, which the added thickness mostly repeats.", "note": "This is one small glass. Its step scatters from glass to glass by 0.6 to 1.2 V, depending on the layer, so only the mean of many is a prediction. A state's shares are as the DFT code divides it among the atoms, and another division would give other shares.", "zero_of_the_shifts": "The blank only adds HfO₂ to HfO₂, which should shift nothing, yet its vacuum step lies 0.26 ± 0.05 V from that of the stack with no layer, for an unknown cause. So the zero of these shifts is unsure by about that much, and those from the blank were mostly more negative than the measured ones.", "threshold_shift_of_all_cells_V": {"mean": -0.966, "standard_error": 0.083, "cells": 127, "mean_from_the_stack_with_no_layer": -0.701}, "r2SCAN": {"vacuum_step_hafnia_less_silica_eV": -2.18, "slab_gap_eV": 3.228, "highest_filled_state_shares": {"O": 0.94, "Si": 0.05, "Hf": 0.0, "Zr": 0.0, "Na": 0.01}, "lowest_empty_state_shares": {"O": 0.37, "Si": 0.01, "Hf": 0.22, "Zr": 0.4, "Na": 0.0}, "threshold_shift_V": 1.126, "largest_force_left_eV_per_angstrom": 0.066, "dopants": {"Na": {"effective_coordination_number": 4.19, "oxygen_bond_angstrom": 2.357, "share_of_its_oxygens_on_Si": 0.93, "share_of_its_oxygens_on_Hf": 0.13}, "Zr": {"effective_coordination_number": 4.33, "oxygen_bond_angstrom": 2.007, "share_of_its_oxygens_on_Si": 0.4, "share_of_its_oxygens_on_Hf": 0.6}}, "Si_O_Si_bridges": 41, "oxygens_on_one_Si": 13, "O_O_bonds": 0}, "structure_from_the_learned_potentials": {"cell_angstrom": [10.5, 10.5, 29.0], "elements": "O Si O O O Si Si Si Si O O Si O O Si O O Si O O O Si O O O O O Si Si Si O O O O O Si O Si O Si O O O Si Si O O O Si Si O O Si O Si O O O O O O Si O O Si O O O O O O Si Hf O O Hf O Hf O Hf O O Hf O Hf O O O O O Hf Hf Hf O O Hf O O O Hf O Hf O Hf O O O O Hf Hf Hf Hf O Hf O O O Hf O O O O O Hf O Hf O O O O Hf O O O O Hf O O O O O Hf O O O Zr O O Zr Zr O O O Na Na O Na Zr O Na O O", "tags": "000101101000011110101101111000110100010111000001100111101000011001010111222211211122221111112221221122221111221112222112212122111112211121222211111111111111111111", "positions_angstrom": [[9.705, 2.914, 5.415], [5.353, 4.503, 6.826], [2.316, 9.972, 5.94], [5.996, 3.747, 10.748], [0.91, 6.389, 7.756], [10.323, 5.456, 13.063], [7.427, 1.002, 13.214], [0.956, 6.766, 6.156], [1.901, 8.705, 11.25], [6.154, 0.969, 8.021], [7.594, 1.298, 5.853], [10.492, 2.656, 8.565], [0.578, 3.699, 7.47], [6.34, 8.971, 9.52], [6.578, 3.788, 12.284], [1.73, 7.479, 10.12], [2.02, 10.072, 10.323], [9.18, 1.547, 6.192], [7.396, 2.372, 12.34], [6.654, 5.392, 6.446], [1.604, 3.336, 11.672], [1.106, 0.459, 16.076], [1.204, 1.643, 8.943], [2.552, 10.17, 15.978], [9.213, 6.643, 13.146], [7.928, 1.482, 14.687], [1.092, 1.83, 15.208], [7.882, 5.614, 7.452], [3.874, 9.891, 6.476], [2.011, 6.292, 8.941], [1.015, 5.874, 12.061], [6.102, 6.333, 9.926], [5.508, 2.968, 6.309], [3.589, 4.994, 11.958], [10.183, 0.298, 5.842], [0.75, 9.684, 6.405], [4.953, 0.424, 5.774], [7.137, 7.605, 9.528], [9.308, 1.839, 7.79], [2.143, 4.888, 11.408], [9.914, 10.491, 10.115], [5.477, 3.728, 13.489], [0.666, 5.363, 5.333], [6.073, 1.426, 6.456], [3.725, 6.947, 6.639], [9.153, 5.271, 6.607], [5.13, 4.514, 8.447], [2.047, 4.919, 9.747], [0.022, 2.958, 11.557], [10.303, 4.247, 6.148], [4.221, 5.457, 6.181], [9.987, 3.175, 10.023], [0.869, 0.097, 9.346], [0.447, 9.194, 12.118], [6.281, 4.775, 9.535], [3.804, 10.355, 8.04], [10.445, 1.454, 12.144], [2.442, 7.147, 5.703], [4.506, 8.368, 6.401], [0.769, 9.697, 8.038], [0.193, 8.203, 5.939], [7.78, 6.798, 12.283], [8.493, 10.392, 12.554], [7.91, 7.113, 8.102], [4.909, 0.551, 8.99], [8.206, 7.351, 10.785], [7.689, 4.542, 8.673], [4.725, 0.958, 10.444], [3.37, 6.848, 8.235], [5.948, 0.312, 13.389], [9.738, 4.019, 12.51], [9.948, 10.446, 11.742], [0.935, 6.476, 23.228], [0.927, 2.474, 21.66], [0.935, 5.0, 21.844], [4.433, 1.222, 23.241], [4.263, 1.817, 15.213], [2.771, 10.029, 18.325], [2.684, 5.326, 23.66], [0.993, 2.211, 19.504], [1.084, 3.49, 17.898], [7.963, 8.896, 17.992], [6.182, 3.886, 22.134], [6.185, 0.074, 23.667], [0.931, 1.219, 23.24], [7.931, 10.253, 21.846], [7.942, 5.997, 17.98], [2.885, 4.45, 16.044], [2.641, 1.037, 19.767], [9.518, 3.789, 16.382], [6.185, 4.836, 18.382], [4.442, 2.164, 19.527], [7.933, 6.475, 23.231], [4.43, 7.723, 21.653], [0.933, 10.254, 21.839], [9.656, 4.879, 18.356], [2.682, 2.516, 23.615], [7.928, 2.476, 21.655], [2.704, 6.324, 19.711], [9.701, 9.991, 18.138], [6.185, 7.765, 23.608], [7.932, 1.224, 23.239], [4.434, 10.25, 21.852], [2.683, 3.884, 22.139], [9.8, 3.59, 19.963], [6.711, 7.734, 12.965], [6.19, 8.84, 19.926], [6.211, 6.308, 19.81], [6.183, 9.137, 22.136], [9.682, 9.14, 22.125], [6.119, 10.044, 18.171], [2.774, 4.87, 18.265], [7.931, 0.988, 17.666], [4.434, 6.47, 23.236], [2.677, 7.768, 23.606], [9.675, 2.52, 23.617], [7.929, 7.725, 21.646], [0.936, 7.42, 19.528], [2.721, 8.833, 19.998], [9.684, 5.331, 23.658], [4.432, 4.999, 21.845], [1.105, 0.86, 17.73], [9.683, 7.771, 23.596], [4.468, 7.422, 19.538], [4.43, 2.472, 21.655], [2.682, 9.136, 22.131], [5.88, 9.964, 16.11], [4.414, 0.766, 18.02], [9.678, 6.335, 19.793], [6.112, 3.579, 20.017], [7.938, 7.48, 19.512], [9.684, 0.076, 23.656], [6.183, 5.324, 23.659], [9.658, 8.85, 19.945], [4.416, 8.763, 18.041], [7.958, 2.076, 19.629], [2.678, 0.074, 23.659], [7.899, 3.506, 18.271], [7.932, 5.003, 21.843], [0.935, 7.725, 21.642], [6.18, 2.517, 23.61], [9.681, 3.888, 22.14], [6.251, 1.025, 19.675], [0.903, 5.946, 17.945], [10.199, 10.148, 16.061], [7.955, 2.561, 16.328], [2.676, 3.602, 19.942], [0.472, 5.147, 14.506], [4.58, 10.439, 14.88], [4.658, 3.674, 15.311], [3.171, 8.578, 12.194], [9.739, 1.032, 19.535], [4.514, 5.998, 17.949], [4.672, 6.845, 12.133], [5.499, 9.485, 11.554], [6.4, 3.9, 16.252], [3.874, 2.728, 11.353], [0.98, 3.729, 15.748], [0.955, 8.843, 18.111], [8.871, 8.739, 14.368], [7.316, 5.206, 12.32], [4.45, 3.5, 18.013]]}, "structure_after_r2SCAN": {"cell_angstrom": [10.5, 10.5, 29.0], "elements": "O Si O O O Si Si Si Si O O Si O O Si O O Si O O O Si O O O O O Si Si Si O O O O O Si O Si O Si O O O Si Si O O O Si Si O O Si O Si O O O O O O Si O O Si O O O O O O Si Hf O O Hf O Hf O Hf O O Hf O Hf O O O O O Hf Hf Hf O O Hf O O O Hf O Hf O Hf O O O O Hf Hf Hf Hf O Hf O O O Hf O O O O O Hf O Hf O O O O Hf O O O O Hf O O O O O Hf O O O Zr O O Zr Zr O O O Na Na O Na Zr O Na O O", "tags": "000101101000011110101101111000110100010111000001100111101000011001010111222211211122221111112221221122221111221112222112212122111112211121222211111111111111111111", "positions_angstrom": [[9.705, 2.914, 5.415], [5.353, 4.503, 6.826], [2.316, 9.972, 5.94], [6.039, 3.608, 10.66], [0.91, 6.389, 7.756], [10.48, 5.266, 13.086], [7.533, 0.714, 12.905], [0.956, 6.766, 6.156], [2.026, 8.663, 11.233], [6.154, 0.969, 8.021], [7.594, 1.298, 5.853], [10.492, 2.656, 8.565], [0.578, 3.699, 7.47], [6.454, 8.902, 9.566], [6.753, 3.539, 12.121], [1.789, 7.436, 10.144], [2.126, 10.033, 10.292], [9.18, 1.547, 6.192], [7.563, 2.114, 12.08], [6.654, 5.392, 6.446], [1.69, 3.173, 11.589], [1.571, 0.02, 15.721], [1.204, 1.643, 8.943], [2.982, 9.661, 15.615], [9.32, 6.4, 13.194], [8.039, 1.091, 14.4], [1.576, 1.408, 14.888], [7.882, 5.614, 7.452], [3.874, 9.891, 6.476], [2.011, 6.292, 8.941], [1.028, 5.686, 11.942], [6.146, 6.272, 9.995], [5.508, 2.968, 6.309], [3.634, 4.854, 11.9], [10.183, 0.298, 5.842], [0.75, 9.684, 6.405], [4.953, 0.424, 5.774], [7.216, 7.526, 9.581], [9.308, 1.839, 7.79], [2.201, 4.74, 11.311], [10.019, 10.394, 10.096], [5.677, 3.411, 13.338], [0.666, 5.363, 5.333], [6.073, 1.426, 6.456], [3.725, 6.947, 6.639], [9.153, 5.271, 6.607], [5.13, 4.514, 8.447], [2.079, 4.874, 9.672], [0.1, 2.795, 11.56], [10.303, 4.247, 6.148], [4.221, 5.457, 6.181], [9.998, 3.115, 10.064], [0.954, 0.08, 9.334], [0.617, 9.077, 12.098], [6.289, 4.729, 9.526], [3.804, 10.355, 8.04], [10.528, 1.29, 12.15], [2.442, 7.147, 5.703], [4.506, 8.368, 6.401], [0.769, 9.697, 8.038], [0.193, 8.203, 5.939], [7.913, 6.544, 12.283], [8.602, 10.092, 12.368], [7.91, 7.113, 8.102], [4.909, 0.551, 8.99], [8.3, 7.198, 10.819], [7.689, 4.542, 8.673], [4.732, 0.896, 10.458], [3.37, 6.848, 8.235], [6.076, 0.006, 13.032], [9.904, 3.77, 12.672], [10.084, 10.274, 11.702], [1.468, 5.844, 22.853], [1.46, 1.841, 21.285], [1.468, 4.367, 21.469], [4.966, 0.59, 22.866], [4.677, 1.3, 15.011], [3.266, 9.454, 17.951], [3.218, 4.693, 23.285], [1.51, 1.633, 19.119], [1.566, 2.95, 17.53], [8.48, 8.311, 17.584], [6.716, 3.253, 21.759], [6.718, -0.559, 23.292], [1.465, 0.586, 22.865], [8.464, 9.62, 21.471], [8.466, 5.416, 17.646], [3.309, 4.002, 15.766], [3.158, 0.439, 19.403], [10.003, 3.283, 16.05], [6.725, 4.269, 18.048], [4.949, 1.565, 19.14], [8.467, 5.842, 22.856], [4.963, 7.09, 21.278], [1.466, 9.622, 21.464], [10.182, 4.298, 18.036], [3.215, 1.883, 23.24], [8.462, 1.843, 21.28], [3.216, 5.745, 19.364], [10.196, 9.432, 17.748], [6.719, 7.133, 23.233], [8.466, 0.591, 22.864], [4.967, 9.618, 21.476], [3.216, 3.251, 21.764], [10.353, 2.987, 19.616], [6.814, 7.381, 13.059], [6.713, 8.244, 19.532], [6.739, 5.728, 19.47], [6.716, 8.504, 21.761], [10.216, 8.507, 21.75], [6.618, 9.455, 17.757], [3.258, 4.303, 17.932], [8.409, 0.42, 17.312], [4.967, 5.837, 22.86], [3.21, 7.136, 23.23], [10.209, 1.887, 23.242], [8.462, 7.092, 21.271], [1.445, 6.852, 19.148], [3.236, 8.238, 19.618], [10.218, 4.698, 23.283], [4.966, 4.366, 21.47], [1.634, 0.338, 17.382], [10.217, 7.138, 23.22], [4.986, 6.835, 19.157], [4.963, 1.839, 21.28], [3.215, 8.504, 21.756], [6.357, 9.389, 15.701], [4.919, 0.179, 17.637], [10.196, 5.747, 19.459], [6.603, 2.965, 19.642], [8.459, 6.9, 19.131], [10.218, -0.557, 23.281], [6.717, 4.691, 23.284], [10.17, 8.253, 19.568], [4.91, 8.176, 17.652], [8.459, 1.446, 19.263], [3.212, -0.559, 23.284], [8.442, 2.932, 17.978], [8.466, 4.37, 21.468], [1.469, 7.092, 21.267], [6.713, 1.884, 23.234], [10.215, 3.255, 21.764], [6.746, 0.413, 19.3], [1.413, 5.398, 17.614], [10.638, 9.751, 15.724], [8.442, 2.065, 16.015], [3.205, 2.995, 19.572], [0.822, 4.997, 14.446], [4.913, 9.917, 14.583], [5.083, 3.145, 15.225], [3.317, 8.533, 12.17], [10.255, 0.438, 19.163], [5.035, 5.397, 17.618], [4.762, 6.651, 12.161], [5.26, 9.334, 11.306], [6.937, 3.431, 15.99], [3.99, 2.604, 11.552], [1.415, 3.352, 15.362], [1.454, 8.294, 17.734], [8.392, 8.519, 14.44], [7.534, 4.932, 12.186], [4.939, 2.902, 17.595]]}, "run_times": ["melt and quench of 2 cells with the learned potential PET-MAD, 64 runs (162 atoms): 2,088 to 6,656 s each on 4 vCPUs (AMD EPYC, Intel Xeon).", "r²SCAN relaxation, 127 runs (162 atoms): 109 to 982 s each on 16 vCPUs (AMD EPYC, Intel Xeon).", "HSE06 single point, 4 runs (162 atoms): 477 to 1,001 s each on 16 vCPUs (AMD EPYC, Intel Xeon)."]}